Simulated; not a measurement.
{"material": "amorphous SiO₂/largely crystalline HfO₂ with an oxide layer of 75% Sc and 25% Be", "family": "dipole layers between amorphous silica and largely crystalline hafnia", "design": {"dopant": "Be", "codopant": "Sc", "share": 75}, "added_cations_1e14_per_cm2": {"Be": 1.81, "Sc": 5.44}, "method": "Learned potentials made this structure. NEP89 quenched the two films, and PET-MAD relaxed them, and then, with every mass set to 25 u, melted the middle of the stack at 5000 K, held it at 3200 K for 4.5 ps, cooled it to 1400 K in 9 ps and then to 100 K, and relaxed it. r²SCAN at 500 eV (PAW, Γ point, dipole correction) then relaxed it for up to 12 steps, towards 0.12 eV/Å. Atoms tagged 0 stayed where the potentials put them, and those tagged 2 moved as one body. The undoped stacks' and crystalline oxides' values were calculated beforehand in the DFT code, with the same PAW files. A threshold shift is the vacuum step of a blank, which is the same stack with a layer of HfO₂, less this stack's.", "check_against_measurements": "This method missed its check: for six elements, differences between mean shifts were 0.32 V off, where 0.25 was allowed and predicting no change gives 0.44. That supports a large change's direction, and not its size. The other quantities are unchecked. No measured shift was compared for Be. Measured with Sc alone, in other stacks: −0.05 V for a whole film of its oxide, with fixed charge taken out (Adachi et al., ECS Transactions 11(4), 157, 2007).", "limits": "There is no silicon channel, gate metal or fixed charge, and the layer was put at the interface by hand. The potentials have no explicit long-range electrostatics. PET-MAD's energies favour large dipoles more than r²SCAN's do, so it probably exaggerates differences between layers. The slab's free faces can set its gap. The melt's height is fixed by an assumed volume for each oxide, which the added thickness mostly repeats.", "note": "This is one small glass. Its step scatters from glass to glass by 0.6 to 1.2 V, depending on the layer, so only the mean of many is a prediction. A state's shares are as the DFT code divides it among the atoms, and another division would give other shares.", "zero_of_the_shifts": "The blank only adds HfO₂ to HfO₂, which should shift nothing, yet its vacuum step lies 0.26 ± 0.05 V from that of the stack with no layer, for an unknown cause. So the zero of these shifts is unsure by about that much, and those from the blank were mostly more negative than the measured ones. This layer's mean shift is negative from the blank and positive from the stack with no layer, so the calculation doesn't show which way it moves a threshold.", "threshold_shift_of_all_cells_V": {"mean": -0.103, "standard_error": 0.061, "cells": 128, "mean_from_the_stack_with_no_layer": 0.162}, "r2SCAN": {"vacuum_step_hafnia_less_silica_eV": -2.351, "slab_gap_eV": 3.502, "highest_filled_state_shares": {"Si": 0.04, "O": 0.95, "Hf": 0.0, "Sc": 0.0, "Be": 0.0}, "lowest_empty_state_shares": {"Si": 0.0, "O": 0.39, "Hf": 0.61, "Sc": 0.0, "Be": 0.0}, "threshold_shift_V": 0.499, "largest_force_left_eV_per_angstrom": 0.714, "dopants": {"Be": {"effective_coordination_number": 3.38, "oxygen_bond_angstrom": 1.607, "share_of_its_oxygens_on_Si": 0.71, "share_of_its_oxygens_on_Hf": 0.29}, "Sc": {"effective_coordination_number": 4.43, "oxygen_bond_angstrom": 2.061, "share_of_its_oxygens_on_Si": 0.48, "share_of_its_oxygens_on_Hf": 0.56}}, "Si_O_Si_bridges": 42, "oxygens_on_one_Si": 13, "O_O_bonds": 0}, "structure_from_the_learned_potentials": {"cell_angstrom": [10.5, 10.5, 28.0], "elements": "Si Si Si O O O O O Si O O O O O O O O O Si O Si O O O Si O O O O O Si O Si O O Si Si O Si Si Si O O O Si O O O Si O O Si O Si Si O O O O O O O O Si O O O Si Si O Si Si Hf O O Hf Hf O Hf O O O O O O Hf O Hf O Hf Hf O O Hf Hf O O O O Hf O O Hf O O O O Hf Hf Hf O Hf O O O O O Hf O O O O O Hf O Hf Hf O Hf O O O Hf O Hf O O O O O Hf O O O Sc Sc Be O O O O O Sc O O O Be Sc O O Sc Sc O", "tags": "1010001100100101101101001010101101011000111101100110110100011001010110001221222122211212222212121222111211211122111121211121212211112222212111211111111111111111111", "positions_angstrom": [[6.229, 7.7, 11.18], [5.356, 6.507, 5.717], [5.462, 1.73, 9.055], [4.18, 5.397, 5.556], [1.628, 4.806, 5.484], [1.114, 8.47, 7.651], [4.735, 2.707, 10.149], [5.181, 3.973, 12.365], [8.049, 5.33, 5.929], [6.78, 2.412, 8.382], [0.334, 2.514, 15.124], [6.089, 2.103, 5.865], [2.906, 4.525, 7.78], [3.042, 1.948, 15.524], [0.042, 10.028, 5.852], [9.702, 1.742, 12.922], [5.155, 7.335, 12.369], [6.75, 5.894, 5.123], [2.93, 5.565, 9.076], [6.703, 9.215, 11.638], [1.043, 8.726, 6.059], [5.522, 7.871, 9.684], [2.514, 9.02, 5.499], [9.442, 9.755, 8.185], [0.55, 1.242, 9.434], [4.476, 9.098, 7.403], [0.647, 9.924, 9.864], [7.927, 3.803, 6.437], [1.405, 0.235, 14.475], [8.487, 1.21, 6.634], [8.208, 5.164, 10.837], [2.236, 10.052, 12.049], [0.017, 8.71, 8.809], [8.35, 3.669, 11.67], [3.513, 2.834, 5.843], [1.712, 1.83, 14.537], [8.864, 2.116, 11.589], [0.571, 7.324, 5.398], [4.574, 1.642, 6.216], [4.758, 7.742, 8.237], [5.219, 4.206, 10.779], [9.735, 1.757, 10.23], [5.682, 0.398, 9.949], [5.036, 0.748, 12.528], [0.358, 5.767, 5.837], [1.934, 1.684, 10.045], [1.086, 7.794, 10.997], [5.62, 6.753, 7.299], [9.351, 6.058, 8.363], [1.579, 5.545, 10.027], [8.92, 4.927, 9.369], [4.083, 9.208, 5.822], [4.091, 5.177, 10.127], [0.796, 6.192, 11.34], [9.804, 0.37, 7.056], [9.692, 7.416, 9.195], [4.896, 7.964, 5.098], [0.142, 5.61, 7.458], [4.504, 1.344, 7.821], [7.495, 1.239, 11.647], [1.527, 5.999, 12.825], [0.369, 1.413, 7.761], [4.37, 0.25, 5.398], [1.31, 6.807, 14.237], [9.456, 5.36, 5.102], [7.503, 6.686, 11.229], [3.315, 7.041, 8.403], [0.888, 9.318, 11.49], [6.227, 0.251, 11.495], [8.207, 6.273, 7.249], [3.06, 4.377, 6.157], [7.349, 2.369, 6.845], [4.608, 7.625, 14.237], [9.966, 5.227, 22.846], [6.469, 8.034, 22.901], [8.229, 10.444, 18.773], [1.22, 9.185, 22.47], [9.968, 10.477, 22.847], [8.217, 3.935, 22.475], [6.464, 6.309, 19.217], [1.218, 7.715, 21.08], [1.216, 5.191, 20.888], [2.967, 5.228, 22.842], [8.64, 3.755, 14.275], [8.298, 1.222, 17.197], [2.968, 1.352, 21.372], [9.548, 8.928, 15.854], [8.22, 9.184, 22.475], [6.465, 2.785, 22.902], [6.467, 1.348, 21.377], [1.217, 3.935, 22.47], [8.215, 2.464, 21.088], [4.277, 8.567, 17.969], [2.969, 6.602, 21.372], [8.244, 5.12, 18.72], [4.726, 10.441, 20.889], [6.743, 9.159, 18.446], [2.969, 8.038, 22.897], [4.723, 5.192, 20.89], [4.718, 3.935, 22.472], [1.297, 3.564, 17.296], [1.151, 6.217, 17.292], [1.048, 10.246, 18.751], [8.218, 7.714, 21.086], [9.767, 9.122, 18.658], [9.967, 6.366, 19.226], [8.217, 5.188, 20.892], [2.949, 7.184, 17.333], [10.121, 7.647, 17.23], [2.871, 2.34, 17.606], [4.72, 7.716, 21.084], [9.966, 1.349, 21.375], [3.036, 0.788, 19.069], [9.908, 3.809, 18.961], [1.255, 8.405, 13.881], [6.484, 1.158, 19.183], [8.217, 10.439, 20.892], [6.537, 2.428, 17.192], [6.467, 5.225, 22.849], [9.966, 1.153, 19.233], [4.667, 6.048, 17.217], [2.927, 6.326, 19.203], [1.216, 10.441, 20.888], [10.021, 2.496, 17.418], [9.971, 8.037, 22.898], [4.952, 10.253, 18.695], [4.722, 9.185, 22.473], [1.216, 2.464, 21.081], [1.183, 4.934, 18.836], [5.08, 0.731, 16.945], [4.659, 3.272, 17.366], [8.281, 6.568, 17.172], [6.469, 6.599, 21.376], [4.718, 2.466, 21.082], [9.967, 6.6, 21.374], [6.468, 10.475, 22.851], [2.969, 10.478, 22.841], [8.383, 3.854, 16.927], [2.966, 2.788, 22.896], [3.816, 9.462, 14.289], [4.777, 4.799, 18.794], [2.958, 3.752, 19.137], [9.968, 2.787, 22.899], [1.552, 8.706, 17.583], [8.544, 5.38, 15.324], [10.157, 9.782, 14.209], [2.329, 9.629, 13.711], [2.313, 2.274, 13.103], [6.644, 4.654, 10.251], [6.614, 3.819, 18.762], [2.802, 6.796, 15.098], [6.15, 2.297, 15.129], [4.716, 0.878, 14.862], [5.899, 8.072, 15.547], [9.778, 5.736, 11.529], [1.098, 1.07, 17.319], [9.722, 2.757, 14.051], [3.182, 1.451, 11.592], [10.453, 6.411, 15.046], [6.707, 5.446, 14.673], [6.65, 3.771, 13.719], [6.207, 7.472, 17.409], [10.02, 9.565, 12.251]]}, "structure_after_r2SCAN": {"cell_angstrom": [10.5, 10.5, 28.0], "elements": "Si Si Si O O O O O Si O O O O O O O O O Si O Si O O O Si O O O O O Si O Si O O Si Si O Si Si Si O O O Si O O O Si O O Si O Si Si O O O O O O O O Si O O O Si Si O Si Si Hf O O Hf Hf O Hf O O O O O O Hf O Hf O Hf Hf O O Hf Hf O O O O Hf O O Hf O O O O Hf Hf Hf O Hf O O O O O Hf O O O O O Hf O Hf Hf O Hf O O O Hf O Hf O O O O O Hf O O O Sc Sc Be O O O O O Sc O O O Be Sc O O Sc Sc O", "tags": "1010001100100101101101001010101101011000111101100110110100011001010110001221222122211212222212121222111211211122111121211121212211112222212111211111111111111111111", "positions_angstrom": [[6.321, 7.701, 11.071], [5.356, 6.507, 5.717], [5.471, 1.74, 9.02], [4.18, 5.397, 5.556], [1.628, 4.806, 5.484], [1.114, 8.47, 7.651], [4.79, 2.75, 10.11], [5.271, 4.054, 12.301], [8.049, 5.33, 5.929], [6.78, 2.412, 8.382], [0.662, 2.847, 14.684], [6.089, 2.103, 5.865], [2.906, 4.525, 7.78], [3.458, 2.308, 14.915], [0.042, 10.028, 5.852], [9.602, 1.846, 12.949], [5.274, 7.302, 12.247], [6.75, 5.894, 5.123], [2.927, 5.568, 9.038], [6.818, 9.203, 11.512], [1.043, 8.726, 6.059], [5.572, 7.887, 9.632], [2.514, 9.02, 5.499], [9.442, 9.755, 8.185], [0.664, 1.161, 9.384], [4.476, 9.098, 7.403], [0.738, 9.933, 9.817], [7.927, 3.803, 6.437], [1.784, 0.49, 14.143], [8.487, 1.21, 6.634], [8.247, 5.168, 10.742], [2.567, 10.102, 11.767], [0.017, 8.71, 8.809], [8.312, 3.637, 11.564], [3.513, 2.834, 5.843], [2.044, 2.107, 14.082], [8.924, 2.107, 11.471], [0.571, 7.324, 5.398], [4.574, 1.642, 6.216], [4.758, 7.742, 8.237], [5.239, 4.267, 10.713], [9.948, 1.814, 10.253], [5.62, 0.397, 9.91], [5.245, 0.804, 12.442], [0.358, 5.767, 5.837], [2.099, 1.683, 9.782], [1.058, 7.8, 10.835], [5.62, 6.753, 7.299], [9.351, 6.058, 8.363], [1.551, 5.513, 9.914], [8.959, 4.864, 9.31], [4.083, 9.208, 5.822], [4.078, 5.205, 10.109], [0.815, 6.189, 11.206], [9.804, 0.37, 7.056], [9.649, 7.423, 9.174], [4.896, 7.964, 5.098], [0.142, 5.61, 7.458], [4.504, 1.344, 7.821], [7.641, 1.157, 11.381], [1.628, 6.033, 12.628], [0.369, 1.413, 7.761], [4.37, 0.25, 5.398], [1.616, 7.075, 13.881], [9.456, 5.36, 5.102], [7.607, 6.7, 11.138], [3.315, 7.041, 8.403], [1.139, 9.276, 11.544], [6.338, 0.226, 11.37], [8.207, 6.273, 7.249], [3.06, 4.377, 6.157], [7.349, 2.369, 6.845], [5.284, 7.411, 14.203], [10.457, 5.798, 22.244], [6.96, 8.605, 22.299], [8.756, 10.996, 18.161], [1.71, 9.756, 21.868], [10.459, 11.048, 22.245], [8.708, 4.505, 21.873], [6.887, 6.896, 18.61], [1.709, 8.286, 20.478], [1.707, 5.761, 20.286], [3.457, 5.798, 22.239], [8.961, 4.273, 13.919], [8.818, 1.78, 16.608], [3.459, 1.922, 20.769], [9.854, 9.507, 15.516], [8.711, 9.755, 21.872], [6.956, 3.355, 22.3], [6.958, 1.919, 20.774], [1.708, 4.506, 21.867], [8.706, 3.034, 20.486], [4.734, 9.139, 17.488], [3.459, 7.172, 20.769], [8.69, 5.639, 18.154], [5.217, 11.011, 20.287], [7.215, 9.78, 17.908], [3.46, 8.608, 22.295], [5.214, 5.762, 20.288], [5.209, 4.506, 21.87], [1.848, 4.085, 16.689], [1.62, 6.793, 16.831], [1.548, 10.813, 18.18], [8.709, 8.285, 20.483], [10.278, 9.676, 18.197], [10.373, 6.945, 18.65], [8.708, 5.758, 20.289], [3.355, 7.848, 16.716], [10.535, 8.139, 16.757], [3.477, 2.854, 16.977], [5.211, 8.286, 20.481], [10.456, 1.92, 20.772], [3.49, 1.384, 18.562], [10.422, 4.396, 18.337], [1.557, 8.619, 13.279], [6.995, 1.746, 18.584], [8.708, 11.009, 20.29], [7.017, 2.978, 16.72], [6.958, 5.796, 22.246], [10.47, 1.736, 18.639], [5.156, 6.778, 16.377], [3.506, 6.874, 18.556], [1.707, 11.011, 20.285], [10.549, 3.023, 16.84], [10.462, 8.607, 22.295], [5.405, 10.794, 18.213], [5.212, 9.756, 21.87], [1.706, 3.035, 20.478], [1.728, 5.427, 18.235], [5.265, 1.369, 16.577], [5.167, 3.988, 16.646], [8.676, 7.084, 16.629], [6.96, 7.169, 20.773], [5.209, 3.036, 20.48], [10.458, 7.17, 20.771], [6.959, 11.046, 22.248], [3.46, 11.048, 22.238], [8.728, 4.387, 16.441], [3.457, 3.358, 22.293], [4.132, 9.47, 14.312], [5.231, 5.467, 18.114], [3.516, 4.295, 18.519], [10.459, 3.357, 22.297], [1.971, 9.292, 16.97], [8.793, 5.972, 14.778], [10.31, 10.504, 13.906], [2.749, 9.734, 13.515], [2.348, 2.512, 12.565], [6.658, 4.727, 10.177], [7.001, 4.408, 18.277], [3.068, 7.028, 14.698], [6.601, 2.534, 14.73], [5.07, 0.938, 14.512], [6.61, 8.614, 14.991], [9.812, 5.699, 11.465], [1.617, 1.62, 16.765], [9.93, 3.138, 13.76], [3.322, 1.452, 11.268], [10.723, 6.902, 14.757], [6.794, 5.928, 14.23], [6.885, 4.026, 13.426], [6.747, 8.135, 16.881], [10.224, 9.824, 12.103]]}, "run_times": ["melt and quench of 2 cells with the learned potential PET-MAD, 64 runs (163 atoms): 2,626 to 5,977 s each on 4 vCPUs (AMD EPYC, Intel Xeon).", "r²SCAN relaxation, 128 runs (163 atoms): 97 to 1,027 s each on 16 vCPUs (AMD EPYC, Intel Xeon).", "HSE06 single point, 4 runs (163 atoms): 608 to 987 s each on 16 vCPUs (AMD EPYC, Intel Xeon)."]}